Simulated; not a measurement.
{"formula": "Rb2MnBr4", "space_group": "I4/mmm", "property": "Bader charges", "method": {"name": "r²SCAN+U+rVV10 (U = 1.7 eV on Mn), with Bader's analysis of the density", "program": "our DFT code", "known_error": "In our tests on over 100 crystals, our DFT code's and VASP's mean charges of an element differed by 0.01 e in the median, and by about 0.3 e at most, in perchlorates, where our DFT code's match a calculation with all the electrons."}, "notes": ["A Bader charge is not an oxidation state: in a salt it's usually smaller, and in an alloy it also counts how the atoms share the space.", "Our own script averages the atoms' charges, and gives any maximum of the density on a bond between two like atoms of a non-metal or metalloid to those atoms.", "The remaining notes are on the crystal's structure and ground state.", "In our tests on five chlorides and bromides, the gap in r²SCAN with a U was up to 1.5 eV too narrow.", "r²SCAN+U+rVV10 can choose the wrong magnetic order, or give one to a crystal that really has none."], "values": {"mean_charges_e": {"Rb": 0.86, "Mn": 1.36, "Br": -0.77}, "mean_basin_volumes_Å3": {"Rb": 29.6, "Mn": 11.9, "Br": 39.8}}, "structure": {"cell": {"a": 5.307, "c": 16.857}, "sites": [["Rb", "4e", 0, 0, 0.3596], ["Mn", "2a", 0, 0, 0], ["Br", "4c", 0, 0.5, 0], ["Br", "4e", 0, 0, 0.1596]], "relaxed_in": "r²SCAN+U+rVV10 (U = 1.7 eV on Mn)", "starting_structure": "a calculated one from the Materials Project"}, "ground_state": {"method": "r²SCAN+U+rVV10", "program": "our DFT code", "energy_above_hull_meV_per_atom": 10, "magnetic_order": "antiferromagnetic"}, "notes_on_the_results": {"notes": ["The basins leave out 3% of the cell, where the density is under 0.001 electrons per bohr³."]}, "run_times": {"this_property": ["Our DFT code, r²SCAN+U+rVV10 single point with Bader charges (14 atoms, 90 k-points, spin-polarised): 21 s on 16 vCPUs (AMD EPYC)."]}}